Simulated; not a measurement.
{"formula": "CsGdSeS", "space_group": "P-6m2", "property": "magnetic ground state among collinear orders", "method": {"name": "r²SCAN+rVV10", "program": "dft", "known_error": "On compounds whose moments are Gd's in our tests, it told rightly whether a magnet has a net moment or is an antiferromagnet in 74 of 88, and gave a net moment to 14 of the 68 antiferromagnets. Its competing phases and elements may have used any of our builds. Put on one zero, their energies agreed within 0.13 meV per atom in nine of ten, but about one magnetic run in fifty ended in another state."}, "notes": ["The moments are spins alone, and a site's is that within a sphere whose radius is about 0.4 of its atom's shortest bond.", "The gap in r²SCAN+rVV10 is typically 20 to 30% too narrow, by our tests.", "The nearest spins form triangles, whose three spins can't all be opposed. So a non-collinear order, which this search leaves out, may be lower."], "caution": "Some of these results are doubtful; see the notes after them.", "structure": {"cell": {"a": 4.176, "c": 16.325}, "sites": [["Cs", "1a", 0, 0, 0], ["Cs", "1d", "1/3", "2/3", 0.5], ["Gd", "2i", "2/3", "1/3", 0.2423], ["Se", "2g", 0, 0, 0.3408], ["S", "2h", "1/3", "2/3", 0.1541]], "relaxed_in": "r²SCAN+rVV10", "starting_structure": "a calculated one from the Open Quantum Materials Database"}, "values": {"magnetic_order": "antiferromagnetic", "kind_of_order_is_decided_in_this_method": true, "net_moment_μB_per_formula_unit": 0.0, "site_moments_μB": {"Gd": [6.98, -6.98]}, "list_of_orders": [{"order": "the ground state's order (spins opposed in 2/3 of the Gd–Gd pairs at 4.18 Å, 2/3 at 7.23 Å, all at 7.91 Å and all at 8.41 Å)", "energy_meV_per_magnetic_atom": -2.0}, {"order": "spins opposed in 2/3 of the Gd–Gd pairs at 4.18 Å, 2/3 at 7.23 Å, none at 7.91 Å and all at 8.41 Å", "energy_meV_per_magnetic_atom": -2.0}, {"order": "spins opposed in 2/3 of the Gd–Gd pairs at 4.18 Å, 2/3 at 7.23 Å, all at 7.91 Å and none at 8.41 Å", "energy_meV_per_magnetic_atom": -2.0}, {"order": "spins opposed in 2/3 of the Gd–Gd pairs at 4.18 Å, 2/3 at 7.23 Å, none at 7.91 Å and none at 8.41 Å", "energy_meV_per_magnetic_atom": -2.0}, {"order": "parallel spins", "energy_meV_per_magnetic_atom": 0}]}, "ground_state": {"method": "r²SCAN+rVV10", "program": "dft", "energy_above_hull_meV_per_atom": 4}, "notes_on_the_results": {"notes": ["By their coarse meshes of k-points, the list's energies can be several meV off.", "Spins are opposed in 2/3 of the Gd–Gd pairs at 4.18 Å. The spins form alternating (102) layers, 3.3 Å apart.", "This is the lowest state found from nine collinear starts. The list's distances and energies, per Gd, are from rougher runs with fewer k-points, on the structure relaxed from parallel spins. With the full k-points, and relaxed only where that promised a gain, this state lies 1.9 meV per Gd below parallel spins. Relaxing this order promised next to no gain, so its structure is the one to which the parallel start relaxed. The list leaves out further states, from −1.9 up."]}}